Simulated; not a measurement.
{"formula": "SrZnPH", "space_group": "P4/nmm", "property": "orbital make-up of the electronic states", "method": {"name": "r²SCAN, with Löwdin's projections of the states", "program": "our DFT code", "known_error": "In our tests on 61 crystals, our DFT code and VASP agreed within 0.05 eV on a centre and 1 point on a share nine times in ten, but another choice of orbitals often changes a share by 10 to 60% of itself, and typically moves a centre by 0.1 eV, or by 0.3 for an early metal's d and 0.7 for a metal's p."}, "notes": ["Our DFT code projects the states on free atoms' orbitals, made orthogonal by Löwdin's method, and our own script averages over energy, so counts and shares are approximate.", "A shell's centre is the mean energy of the middle 80% of its filled states, over all its element's atoms, and its marks are the means around their 10% and 90% points. Its count includes its share of the bonds, so a formally empty shell has one too.", "In our tests against measurement (in arXiv:1505.05245 and arXiv:2007.11150), r²SCAN put the d states of Zn and Cd 1.6 to 3.2 eV too high.", "Energies are from the valence-band top, and states are counted down to −12 eV, or −17 for Zn 3d and P 3p. A shell may have gaps between its marks, so its centre is a mean and needn't be a level. Weight in a distant band can pull a mark far out, and the centre too.", "The shares of the highest filled and the lowest empty state are means over any states that are degenerate with them. Those within 0.3 eV can differ, since a flatter band nearby can outweigh that state.", "The empty d shell of Sr is projected on for the shares, and not for the counts.", "The d shell of Sr is wide enough to take in part of the neighbours' states, so its weight in the filled states can be too high.", "The remaining notes are on the crystal's structure and ground state.", "The gap in r²SCAN is typically 20 to 30% too narrow, by our tests."], "caution": "Some of these results are doubtful; see the notes after them.", "values": {"filled_shells": {"Zn 3d": {"electrons_per_atom": 10.0, "centre_eV": -7.19, "lower_mark_eV": -7.6, "upper_mark_eV": -6.7}, "P 3p": {"electrons_per_atom": 4.8, "centre_eV": -2.4, "lower_mark_eV": -5.4, "upper_mark_eV": -0.6}, "H 1s": {"electrons_per_atom": 1.6, "centre_eV": -2.45, "lower_mark_eV": -3.5, "upper_mark_eV": -1.7}}, "shares_within_0.3_eV_of_the_valence_band_top_percent": {"P 3p": 84, "Sr 4d": 6, "Zn 3d": 5, "H 1s": 2, "the rest": 3}, "shares_within_0.3_eV_of_the_conduction_band_bottom_percent": {"Sr 4d": 27, "P 3p": 3, "H 1s": 1, "Zn 3d": 1, "the rest": 69}, "shares_of_the_highest_filled_state_percent": {"P 3p": 88, "Sr 4d": 6, "Zn 3d": 5, "the rest": 1}, "shares_of_the_lowest_empty_state_percent": {"Sr 4d": 30, "Zn 3d": 1, "the rest": 69}}, "structure": {"origin_choice": 2, "cell": {"a": 4.009, "c": 8.894}, "sites": [["Sr", "2c", 0.25, 0.25, 0.3408], ["Zn", "2a", 0.75, 0.25, 0], ["P", "2c", 0.25, 0.25, 0.8367], ["H", "2b", 0.75, 0.25, 0.5]], "relaxed_in": "r²SCAN", "starting_structure": "a calculated one, made by putting other elements into a structure from the Materials Project or the Crystallography Open Database and relaxing it with the learned potential PET-OMat"}, "ground_state": {"method": "r²SCAN", "program": "our DFT code", "energy_above_hull_meV_per_atom": 48, "magnetic_order": "none"}, "notes_on_the_results": {"notes": ["The rest of the states lies in shells that aren't named, such as most elements' outer s, or in no orbital, as between the atoms. At the conduction-band bottom it is so large that the named shells are a poor description. Most metals' empty p shells aren't projected on, so their neighbours' counts and shares take in part of that weight.", "The remaining notes are on the crystal's structure and ground state.", "The crystal lies 48 meV per atom above another structure of this formula, one from Alexandria in space group P6_3mc."]}, "run_times": {"this_property": ["Our DFT code, r²SCAN single point with density of states, 2 runs (8 atoms, 108 k-points, 1,372-point k-mesh for the density of states): 7 to 8 s each on 16 vCPUs (Intel Xeon).", "Of these, the runs added for the analysis of the shells (methods run: r²SCAN) used 2.1 vCPU-minutes.", "Of these, the runs added for the analysis of the band edges (methods run: r²SCAN) used 1.9 vCPU-minutes.", "A calculation may also rest on runs that weren't added for it."]}}